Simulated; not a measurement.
{"formula": "K4ZnAs2", "space_group": "R-3m", "property": "point defect", "of": {"defect": "As vacancy"}, "method": {"name": "DD-RSH-CAM supercell at one k-point, with the atoms held where r²SCAN+rVV10 left them after a search in PBEsol, and corrected for its size", "program": "VASP 6.6.1, with our DFT code for the band gap and the permittivities, and pydefect 0.10.1 for the correction", "known_error": "Seven anion vacancies' levels were 0.2 eV from measured ones on average."}, "notes": ["Charges from +3 to −3 were calculated, in a supercell of 56 atoms whose images lie 11.4 Å apart. There, at one mean-value k-point, away from Γ, VASP relaxed 13 defect structures with PBEsol, and then, with r²SCAN+rVV10, the best at each charge that the defect held. A relaxation stops, often at its first step in the second functional, once it is predicted to gain under 4 meV more in the first or 8 meV in the second, and that gain is counted. One that runs out of steps may have up to 50 meV left. The size correction (after Kumagai and Oba) uses a static permittivity of 6.4 to 10.3 by axis.", "The remaining notes are on the crystal's structure and ground state.", "The gap in r²SCAN+rVV10 is typically 20 to 30% too narrow, by our tests."], "caution": "Some of these results are doubtful; see the notes after them.", "values": {"host_band_gap_eV": 2.08, "stable_charges": [1, 0], "further_charges_may_be_stable": true, "transition_levels": [{"charges": "+1/0", "above_valence_band_eV": null, "below_conduction_band_eV": null}]}, "structure": {"cell": {"a": 5.69, "c": 26.706}, "sites": [["K", "6c", 0, 0, 0.2085], ["K", "6c", 0, 0, 0.3829], ["Zn", "3a", 0, 0, 0], ["As", "6c", 0, 0, 0.0854]], "relaxed_in": "r²SCAN+rVV10", "starting_structure": "a measured one from the Crystallography Open Database"}, "ground_state": {"method": "r²SCAN+rVV10", "program": "our DFT code", "energy_above_hull_meV_per_atom": 0, "magnetic_order": "none"}, "notes_on_the_results": {"notes": ["VASP then ran DD-RSH-CAM on three of the defect's structures and on the perfect cell, with the atoms held. Those are the states that were stable in r²SCAN or might become so, and the hybrid hasn't tested any other charge. The valence-band top is the perfect cell's highest level, moved by r²SCAN's step from its k-point to the true top, and the gap of 2.1 eV is DD-RSH-CAM's by our DFT code. DD-RSH-CAM's share of exact exchange falls from 100% at short range to 22% at long range, which is the inverse of the crystal's electronic permittivity, and is half way between at 0.5 Å.", "As the Fermi level rises through the gap, the defect's charge goes from +1 to 0. (+1/0) isn't settled: at a charge of 0, the search for a trapped electron found only one that has at most a quarter of its orbital on any one atom, and whose depth this method can't give. It isn't known whether the defect can turn negative.", "Counting from the valence-band top, the study from r²SCAN+rVV10's energies, in HSE06's gap of 1.4 eV, has (+1/0) not settled.", "At a charge of +1, its nearest Zn (at first 2.28 Å away) moves about 0.5 Å inwards.", "These further numbers aren't settled. By DD-RSH-CAM's own states, at +1, 0 and −1, (+1/0) lies 0.02 eV inside the conduction band."]}, "run_times": {"this_property": ["Our DFT code, r²SCAN DFPT permittivity and Born charges with their ground state (7 atoms, 108 k-points, further k-points of its own for the field's response): 25 s on 16 vCPUs (AMD EPYC).", "Our DFT code, RPA@r²SCAN dielectric matrix at one q-point with its ground state (7 atoms, 4 k-points, 1,041 empty bands, 150 eV screening cutoff): 19 s on 16 vCPUs (AMD EPYC).", "Our DFT code, DD-RSH-CAM single point (7 atoms, 64 k-points): 53 s on 16 vCPUs (AMD EPYC).", "Our DFT code, r²SCAN single point, 2 runs (7 atoms): 5 s (32 k-points) and 8 s (196 k-points) on 4 vCPUs (AMD EPYC).", "Our DFT code, r²SCAN single point with band energies, 3 runs (7 atoms, 32 k-points): from 6 s (bands at 12 k-points) to 10 s (bands at 47 k-points) on 4 vCPUs (AMD EPYC), summing to 23 s.", "Our DFT code, HSE06 single point (7 atoms, 64 k-points): 46 s on 16 vCPUs (AMD EPYC).", "Our DFT code, r²SCAN single point with band energies (7 atoms, 108 k-points, bands at 4 k-points): 6 s on 4 vCPUs (AMD EPYC).", "Our DFT code, r²SCAN DFPT Γ-point phonons, permittivity and Born charges with their ground state (7 atoms, 108 k-points, further k-points of its own for the field's response): 30 s on 16 vCPUs (AMD EPYC).", "pydefect, finite-size charge corrections, 19 runs: 2 to 4 s each on 4 vCPUs, summing to 45 s.", "Its runs, timed or not, include those on the perfect crystal, and the semilocal search for the defect's structures."]}}